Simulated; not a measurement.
{"formula": "NiPd9Pt2", "space_group": "P4/mmm", "property": "orbital make-up of the electronic states", "method": {"name": "r²SCAN, with Löwdin's projections of the states", "program": "our DFT code", "known_error": "In our tests on 61 crystals, our DFT code and VASP agreed within 0.05 eV on a centre and 1 point on a share nine times in ten, but another choice of orbitals often changes a share by 10 to 60% of itself, and typically moves a centre by 0.1 eV, or by 0.3 for an early metal's d and 0.7 for a metal's p."}, "notes": ["Our DFT code projects the states on free atoms' orbitals, made orthogonal by Löwdin's method, and our own script averages over energy, so counts and shares are approximate.", "A shell's centre is the mean energy of the middle 80% of its filled states, over all its element's atoms, and its marks are the means around their 10% and 90% points. Its count includes its share of the bonds, so a formally empty shell has one too.", "Energies are from the Fermi level, and states are counted down to −12 eV. A shell may have gaps between its marks, so its centre is a mean and needn't be a level. Weight in a distant band can pull a mark far out, and the centre too.", "Densities of states are of both spins, and are converged to about 5%, except beside narrow peaks and in dips. Those at the Fermi level are averaged over about 0.1 eV, so beside a steep edge they take in its tail.", "The rest of the states lies in shells that aren't named, such as most elements' outer s, or in no orbital, as between the atoms. Most metals' empty p shells aren't projected on, so their neighbours' counts and shares take in part of that weight.", "These states are calculated without spin–orbit coupling, which would split Pt 5d.", "The remaining notes are on the crystal's structure and ground state.", "r²SCAN can give a metal moments that are too large, or that the real one lacks, and can choose the wrong order."], "structure": {"cell": {"a": 3.882, "c": 11.701}, "sites": [["Ni", "1a", 0, 0, 0], ["Pd", "1c", 0.5, 0.5, 0], ["Pd", "2e", 0, 0.5, 0.5], ["Pd", "2h", 0.5, 0.5, 0.329], ["Pd", "4i", 0, 0.5, 0.1596], ["Pt", "2g", 0, 0, 0.3312]], "relaxed_in": "r²SCAN", "starting_structure": "a calculated one from the Alexandria database"}, "values": {"filled_shells": {"Ni 3d": {"electrons_per_atom": 8.6, "centre_eV": -2.05, "lower_mark_eV": -4.0, "upper_mark_eV": -0.5}, "Pd 4d": {"electrons_per_atom": 9.3, "centre_eV": -2.75, "lower_mark_eV": -5.0, "upper_mark_eV": -0.6}, "Pt 5d": {"electrons_per_atom": 9.0, "centre_eV": -2.94, "lower_mark_eV": -5.1, "upper_mark_eV": -0.5}}, "states_at_the_fermi_level_per_eV_per_atom": 1.25, "mean_states_per_eV_per_atom_in_ranges_from_the_fermi_level": {"−1.5 to 0 eV": 1.69, "−0.3 to 0 eV": 1.54, "0 to 0.3 eV": 1.17, "0 to 1.5 eV": 0.51}, "shares_at_the_fermi_level_percent": {"Pd 4d": 66, "Pt 5d": 16, "Ni 3d": 12, "the rest": 6}, "states_at_the_fermi_level_per_eV_per_atom_of_its_element": {"Ni 3d": 1.82, "Pd 4d": 1.1, "Pt 5d": 1.21}}, "ground_state": {"method": "r²SCAN", "program": "our DFT code", "energy_above_hull_meV_per_atom": 34, "magnetic_order": "ferromagnetic"}, "notes_on_the_results": {"notes": ["Within 1.5 eV of the Fermi level the density of states, per eV and atom and averaged over about 0.1 eV, is highest (1.91) at the lower end of that range. Within 1.5 eV of the Fermi level it is lowest (0.22) at +0.90 eV."]}, "run_times": {"this_property": ["Our DFT code, r²SCAN single point with density of states (12 atoms, 243 k-points, 1,734-point k-mesh for the density of states, spin-polarised): 54 s on 16 vCPUs (AMD EPYC)."]}}